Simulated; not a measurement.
{"formula": "Y2PdAl6Si4", "space_group": "R-3m", "property": "orbital make-up of the electronic states", "method": {"name": "r²SCAN, with Löwdin's projections of the states", "program": "our DFT code", "known_error": "In our tests on 61 crystals, our DFT code and VASP agreed within 0.05 eV on a centre and 1 point on a share nine times in ten, but another choice of orbitals often changes a share by 10 to 60% of itself, and typically moves a centre by 0.1 eV, or by 0.3 for an early metal's d and 0.7 for a metal's p."}, "notes": ["Our DFT code projects the states on free atoms' orbitals, made orthogonal by Löwdin's method, and our own script averages over energy, so counts and shares are approximate.", "A shell's centre is the mean energy of the middle 80% of its filled states, over all its element's atoms, and its marks are the means around their 10% and 90% points. Its count includes its share of the bonds, so a formally empty shell has one too.", "Energies are from the Fermi level, and states are counted down to −12 eV, or −17 for Y 4d, Al 3p and Si 3p. A shell may have gaps between its marks, so its centre is a mean and needn't be a level. Weight in a distant band can pull a mark far out, and the centre too.", "Densities of states are of both spins, and are converged to about 5%, except beside narrow peaks and in dips. Those at the Fermi level are averaged over about 0.1 eV, so beside a steep edge they take in its tail.", "The rest of the states lies in shells that aren't named, such as most elements' outer s, or in no orbital, as between the atoms. Most metals' empty p shells aren't projected on, so their neighbours' counts and shares take in part of that weight.", "The d shell of Y is wide enough to take in part of the neighbours' states, so its weight in the filled states and at the Fermi level can be too high."], "structure": {"cell": {"a": 4.144, "c": 50.922}, "sites": [["Y", "6c", 0, 0, 0.4337], ["Pd", "3a", 0, 0, 0], ["Al", "6c", 0, 0, 0.0495], ["Al", "6c", 0, 0, 0.1848], ["Al", "6c", 0, 0, 0.3181], ["Si", "6c", 0, 0, 0.1351], ["Si", "6c", 0, 0, 0.2665]], "relaxed_in": "r²SCAN", "starting_structure": "a calculated one, made by putting other elements into a structure from the Materials Project or the Crystallography Open Database and relaxing it with the learned potential PET-OMat"}, "values": {"filled_shells": {"Y 4d": {"electrons_per_atom": 2.1, "centre_eV": -2.98, "lower_mark_eV": -7.5, "upper_mark_eV": -0.6}, "Pd 4d": {"electrons_per_atom": 9.3, "centre_eV": -4.77, "lower_mark_eV": -6.0, "upper_mark_eV": -3.3}, "Al 3p": {"electrons_per_atom": 2.0, "centre_eV": -4.41, "lower_mark_eV": -9.3, "upper_mark_eV": -1.2}, "Si 3p": {"electrons_per_atom": 3.2, "centre_eV": -3.36, "lower_mark_eV": -6.2, "upper_mark_eV": -1.4}}, "states_at_the_fermi_level_per_eV_per_atom": 0.22, "mean_states_per_eV_per_atom_in_ranges_from_the_fermi_level": {"−1.5 to 0 eV": 0.24, "−0.3 to 0 eV": 0.22, "0 to 0.3 eV": 0.23, "0 to 1.5 eV": 0.38}, "shares_at_the_fermi_level_percent": {"Y 4d": 30, "Al 3p": 30, "Si 3p": 17, "Pd 4d": 2, "the rest": 21}, "states_at_the_fermi_level_per_eV_per_atom_of_its_element": {"Y 4d": 0.43, "Pd 4d": 0.063, "Al 3p": 0.14, "Si 3p": 0.12}}, "ground_state": {"method": "r²SCAN", "program": "our DFT code", "energy_above_hull_meV_per_atom": 0, "magnetic_order": "none"}, "notes_on_the_results": {"notes": ["Within 1.5 eV of the Fermi level the density of states, per eV and atom and averaged over about 0.1 eV, is highest (0.57) at +1.30 eV. Within 1.5 eV of the Fermi level it is lowest (0.21) at −0.55 eV."]}, "run_times": {"this_property": ["Our DFT code, r²SCAN single point with density of states (13 atoms, 10×10×10 k-mesh, 18×18×18 k-mesh for the density of states): 44 s on 16 vCPUs (AMD EPYC)."]}}